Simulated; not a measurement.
{"formula": "TaNb5C4", "space_group": "C2/m", "property": "plasma frequency and Fermi velocity", "method": {"name": "r²SCAN", "program": "The DFT code and BoltzTraP2 26.3.1", "known_error": "In our tests on 28 metals, its plasma frequencies missed the measured ones by 13% in the median and were mostly too high, most of all in the magnets Fe and FeSn, at 1.7 and 2.6 times the measured."}, "notes": ["BoltzTraP2 interpolated the bands from 1171 irreducible k-points. The sums over the Fermi surface are at 300 K, without spin–orbit coupling. The plasma frequency is Drude's, unscreened. All electrons are taken to have one mean free path λ, which isn't calculated. Correlations that make electrons heavier are left out."], "values": {"plasma_frequency_eV": 3.19, "rms_fermi_velocity_1e5_m_per_s": 4.3, "resistivity_times_mean_free_path_1e-16_ohm_m2": 22.3, "lowest_plasma_frequency_eV": 2.34, "highest_plasma_frequency_eV": 3.67, "resistivity_times_mean_free_path_along_best_axis_1e-16_ohm_m2": 17.4, "resistivity_times_mean_free_path_along_worst_axis_1e-16_ohm_m2": 36.7}, "structure": {"cell": {"a": 13.698, "b": 3.128, "c": 6.27, "beta": 103.81}, "sites": [["Ta", "2a", 0, 0, 0], ["Nb", "2c", 0, 0, 0.5], ["Nb", "4i", 0.3333, 0, 0.6725], ["Nb", "4i", 0.3338, 0, 0.155], ["C", "4i", 0.1662, 0, 0.0859], ["C", "4i", 0.4969, 0, 0.7483]], "relaxed_in": "r²SCAN", "starting_structure": "a calculated one from the Alexandria database"}, "ground_state": {"method": "r²SCAN", "program": "dft", "energy_above_hull_meV_per_atom": 54, "magnetic_order": "none"}, "notes_on_the_results": {"notes": ["The plasma frequency is 3.67 eV along b, 3.42 at 2° from c and 2.34 at 2° from the normal to the bc plane, with a root mean square of 3.19. On their own k-mesh, these sums have 0.28 states per eV and atom at the Fermi level.", "The resistivity times λ is 17.4 × 10⁻¹⁶ Ω m² along b, 20.1 at 2° from c and 36.7 at 2° from the normal to the bc plane, with a harmonic mean of 22.3."]}, "run_times": {"this_property": ["r²SCAN single point with band energies, 5 runs (10 atoms, 405 k-points): from 9 s (bands at 168 k-points) to 19 s (bands at 1,171 k-points) on 16 vCPUs (AMD EPYC), summing to 67 s.", "BoltzTraP2, band interpolation and Boltzmann transport, 3 runs (10 atoms): from 4 s (5 bands, 168 irreducible k-points) to 9 s (6 bands, 1,171 irreducible k-points) on 4 vCPUs (AMD EPYC), summing to 18 s.", "Together these used 19 vCPU-minutes."]}}